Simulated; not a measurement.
{"subject": "Segregation of Ti in place of Ru to the coincidence interface of RuAl(110) with N-terminated TiN(111)", "series": ["Guests in place of Ru at the coincidence interface of RuAl(110) with N-terminated TiN(111), in which the guest changes", "Ti in place of Ru at the interfaces of RuAl (CsCl type), in which the other material or the faces that meet changes"], "method": "Plane-wave PAW r²SCAN, at a cutoff of 510 eV, with no spin–orbit coupling, zero-point energy or entropy. The periodic cell has 303 sites and one guest for every 1.64 nm² of the interface, 8.9 Å from its images. Its size is fixed, and its second interface, whose atoms are held, is 12.1 Å away across the RuAl. The learned potential PET-MAD proposed forms at the interface from 104 starts. r²SCAN relaxed 7 of those forms, mostly the likeliest to be lowest. The perfect crystal, in a cell of 128 sites, was searched likewise. Throughout, the perfect crystal included, the guest replaces one Ru atom. It may prefer another sort of site, which isn't compared here. A guest beside a vacancy wasn't tried, and a large one may lie lower there. Nor was it tried on the sites of the TiN or inside that, where it may lie lower. Relaxations ran to 0.015 eV/Å, looser than the program's default, on 3 k-points with a Gaussian smearing of 0.25 eV. Each energy is a single point on 18 k-points, at a smearing of 0.15 eV, with a search for lower electronic states, extrapolated to no smearing. In those the program solves a few k-points and interpolates to the rest, which isn't its default, and the search's trials take a coarser mesh. The other cells' meshes are about as dense. The other methods are such single points on r²SCAN's lowest structures, scaled to their own volume of RuAl: PBEsol (480 eV, lengths × 0.9975) and RPBE (480 eV, lengths × 1.0131). Neighbours are an element's atoms up to 1.25 times as far as its nearest. A segregation energy is a form's energy less that of the guest's lowest form in the perfect crystal, so a negative one means that the interface binds it. Whether the guest would dissolve or precipitate isn't tested.", "known_errors": "In our tests on 6 cases at interfaces, twice the area moved the lowest segregation energy by 0.04 eV on average (8% of the mean size, and at most 0.11 eV), and the change in the work of separation by 0.07 eV on average (8% of the mean size, and at most 0.18 eV). Harder searches on other potentials found a form over 0.05 eV lower, in the bulk or at the interface, in none of 20 random cases, and on the faces in 4 of 20. None of those tests had a compound wire or SiO2. ", "lab_check": "Too few measurements could be compared to pass or fail our segregation energies at interfaces. Against the only one, a loosely measured enthalpy at Al's interface with Al₂O₃, r²SCAN bound the guest too weakly, by 57% of the measured size.", "clean_interface": {"method": "r²SCAN", "surface_cells_of_wire_and_partner": [13, 21], "angle_between_their_shortest_lattice_vectors_deg": 11.3, "wire_strain_percent": 0, "partner_principal_strains_percent": [1.7, -1.2], "wire_thickness_A": 12.1, "partner_thickness_A": 8.9, "wire_atoms_in_a_full_layer": 26, "wire_atoms_added_at_the_interface": 0, "wires_outer_layers": [{"atoms": 26, "spacing_from_the_partners_first_layer_A": 1.68}], "pairs_across_the_interface": {"Al-N": {"shortest_A": 1.88, "within_2.3_A": {"pairs_per_nm2": 9.2, "mean_A": 2.01}}, "Al-Ti": {"shortest_A": 2.77, "within_3.37_A": {"pairs_per_nm2": 12.8, "mean_A": 3.13}}, "Ru-N": {"shortest_A": 1.94, "within_2.6_A": {"pairs_per_nm2": 14.1, "mean_A": 2.15}}, "Ru-Ti": {"shortest_A": 2.65, "within_3.67_A": {"pairs_per_nm2": 20.2, "mean_A": 3.22}}}, "work_of_separation_J_m2": 2.64, "work_of_parting_one_layer_within_the_wire_J_m2": 4.56, "found_by": "learned potentials' searches over translations and the number of the wire's formula units, with the lowest forms relaxed in r²SCAN. The orientation and termination were chosen, and the interface was kept sharp."}, "in_the_perfect_crystal": [{"form": "in place of Ru", "r²SCAN": {"site_without_the_guest": {"neighbours": "8 Al at a mean 2.58 Å and 6 Ru at a mean 2.98 Å", "Voronoi_volume_A3": 13.3}, "guest_to_neighbours_A": {"Al": [2.74, 2.74, 2.74, 2.74, 2.74, 2.74, 2.74, 2.74], "Ru": [2.85, 2.85, 2.85, 2.85, 2.86, 2.86]}, "guest_Voronoi_volume_A3": 14.4, "largest_move_of_the_host_A": 0.15, "guest_Bader_charge_e": 1.24}}], "at_the_interface": [{"form": "in place of Ru, 0.6 Å from the plane", "such_places_per_nm2": 0.61, "r²SCAN": {"site_without_the_guest": {"neighbours": "3 N at a mean 2.25 Å and 6 Al at a mean 2.67 Å", "Voronoi_volume_A3": 12.2}, "guest_to_neighbours_A": {"N": [1.96, 2.01, 2.12], "Al": [2.62, 2.71, 2.82, 2.85, 2.91, 3.0]}, "guest_Voronoi_volume_A3": 12.1, "largest_move_of_the_host_A": 0.2, "guest_Bader_charge_e": 1.57, "segregation_energy_eV": -2.5}}, {"form": "in place of Ru, 0.7 Å from the plane", "such_places_per_nm2": 0.61, "r²SCAN": {"site_without_the_guest": {"neighbours": "2 N at a mean 2.16 Å, 6 Al at a mean 2.64 Å and 3 Ti at a mean 3.11 Å", "Voronoi_volume_A3": 12.4}, "guest_off_that_site_A": 0.4, "guest_to_neighbours_A": {"N": [1.98, 1.99, 2.11], "Al": [2.68, 2.69, 2.73, 2.86, 2.92, 3.0]}, "guest_Voronoi_volume_A3": 12.1, "largest_move_of_the_host_A": 0.21, "guest_Bader_charge_e": 1.59, "segregation_energy_eV": -2.35}}, {"form": "in place of Ru, 0.7 Å from the plane", "such_places_per_nm2": 0.61, "r²SCAN": {"site_without_the_guest": {"neighbours": "2 N at a mean 2.10 Å, 6 Al at a mean 2.64 Å and 1 Ti at a mean 2.74 Å", "Voronoi_volume_A3": 12.1}, "guest_off_that_site_A": 0.35, "guest_to_neighbours_A": {"N": [1.97, 1.98], "Al": [2.69, 2.69, 2.77, 2.81, 2.83, 2.85]}, "guest_Voronoi_volume_A3": 12.4, "largest_move_of_the_host_A": 0.3, "guest_Bader_charge_e": 1.51, "segregation_energy_eV": -2.13}}, {"form": "in place of Ru, 0.4 Å from the plane", "such_places_per_nm2": 0.61, "r²SCAN": {"site_without_the_guest": {"neighbours": "2 N at a mean 2.25 Å and 6 Al at a mean 2.61 Å", "Voronoi_volume_A3": 12.8}, "guest_off_that_site_A": 0.61, "guest_to_neighbours_A": {"N": [1.89, 2.04, 2.25]}, "guest_Voronoi_volume_A3": 12.6, "largest_move_of_the_host_A": 0.37, "guest_Bader_charge_e": 1.59, "segregation_energy_eV": -1.79}}, {"form": "in place of Ru, 0.8 Å from the plane", "such_places_per_nm2": 0.61, "r²SCAN": {"site_without_the_guest": {"neighbours": "2 N at a mean 2.21 Å, 6 Al at a mean 2.60 Å and 1 Ti at a mean 2.78 Å", "Voronoi_volume_A3": 12.4}, "guest_to_neighbours_A": {"N": [1.95, 2.08, 2.35], "Ti": [2.65]}, "guest_Voronoi_volume_A3": 12.4, "largest_move_of_the_host_A": 0.24, "guest_Bader_charge_e": 1.57, "segregation_energy_eV": -1.76}}, {"form": "in place of Ru, 0.7 Å from the plane (the tightest site)", "such_places_per_nm2": 0.61, "r²SCAN": {"site_without_the_guest": {"neighbours": "3 N at a mean 2.24 Å, 6 Al at a mean 2.63 Å, 1 Ti at a mean 2.65 Å and 4 Ru at a mean 3.00 Å", "Voronoi_volume_A3": 11.9}, "guest_to_neighbours_A": {"N": [1.99, 2.11, 2.21], "Al": [2.63, 2.7, 2.73, 2.77, 2.81, 2.87], "Ti": [2.64]}, "guest_Voronoi_volume_A3": 12.0, "largest_move_of_the_host_A": 0.18, "guest_Bader_charge_e": 1.55, "segregation_energy_eV": -1.68}}, {"form": "in place of Ru, 2.9 Å from the plane (the roomiest site)", "such_places_per_nm2": 0.61, "r²SCAN": {"site_without_the_guest": {"neighbours": "8 Al at a mean 2.59 Å and 6 Ru at a mean 2.97 Å", "Voronoi_volume_A3": 13.3}, "guest_to_neighbours_A": {"Ru": [2.49, 2.63, 2.76, 2.99, 3.06, 3.08], "Al": [2.68, 2.71, 2.72, 2.73, 2.77, 2.78, 2.81, 2.87]}, "guest_Voronoi_volume_A3": 14.3, "largest_move_of_the_host_A": 0.4, "guest_Bader_charge_e": 1.29, "segregation_energy_eV": -0.6}}], "lowest_form": {"segregation_energy_eV": {"r²SCAN": -2.5, "PBEsol": -2.72, "RPBE": -2.45}, "agreement": "The methods agree on the sign. In r²SCAN, PBEsol and RPBE the interface binds the guest. They span 0.27 eV, or 10% of the largest."}, "cohesion": {"method": "The cell is parted between its two materials by 13 Å of vacuum, with a dipole correction, and relaxed. The change in the work of separation is the guest's energy on the faces less that in its lowest form at the interface (Rice and Wang's measure), so a positive one strengthens it and a negative one embrittles it. This is ideal brittle parting, with no plasticity, and it matters only as far as the guest gathers there. r²SCAN relaxed 5 of the potential's forms on the faces. The two materials stay joined at the cell's second interface.", "lab_check": "This sort missed its lab check, of the sign of a guest's effect on adhesion. With the guest in the lowest form that counted on either face, r²SCAN (in some cases r²SCAN+rVV10) had the right sign in 12 of 13 cases where it lowers a measured adhesion, and in 6 of 11 where it raises one (3 of 11 before we found values on oxides' faces unsound, and stopped counting them). With the guest kept on the wire's face those were 9 of 13 and 9 of 11. Most of the measurements are loose, and a bare face can be far more reactive than a real one.", "doubts": ["Some of these results are doubtful; see the notes after them."], "with_the_guest_on_the_face_of_the_wire": {"form": "in place of Ru, 1.8 Å beneath the outermost plane of the face of RuAl", "r²SCAN": {"site_without_the_guest": {"neighbours": "8 Al at a mean 2.57 Å and 6 Ru at a mean 2.98 Å", "Voronoi_volume_A3": 13.1}, "guest_off_that_site_A": 0.33, "guest_to_neighbours_A": {"Ru": [2.44, 2.45, 2.92, 2.93], "Al": [2.73, 2.74, 2.74, 2.75, 2.75, 2.75, 2.89, 2.89]}, "guest_Voronoi_volume_A3": 14.3, "largest_move_of_the_host_A": 0.44, "guest_Bader_charge_e": 1.29, "change_in_work_function_eV": -0.03, "segregation_energy_eV": -0.91}, "change_in_work_of_separation_eV_per_guest": {"r²SCAN": 1.6, "PBEsol": 1.74, "RPBE": 1.59}, "at_this_coverage": {"r²SCAN": {"J_m2": 0.16, "percent_of_the_clean_work": 5.9}}, "agreement": "The methods agree on the sign. In r²SCAN, PBEsol and RPBE it raises the work of this parting, which isn't the easiest. They span 0.15 eV, or 9% of the largest."}, "with_the_guest_on_the_face_of_the_other_material": {"form": "1.0 Å beyond the outermost plane of the face of TiN, with one Ru site left empty on the other face", "r²SCAN": {"site_without_the_guest": {"neighbours": "6 Al at a mean 2.58 Å and 4 Ru at a mean 2.98 Å"}, "guest_to_neighbours_A": {"N": [1.84, 1.84, 1.85]}, "largest_move_of_the_host_A": 0.32, "guest_Bader_charge_e": 1.9, "change_in_work_function_eV": -1.37, "segregation_energy_eV": -3.39}, "change_in_work_of_separation_eV_per_guest": {"r²SCAN": -0.89, "PBEsol": -1.41, "RPBE": -0.7}, "at_this_coverage": {"r²SCAN": {"J_m2": -0.09, "percent_of_the_clean_work": -3.3}}, "agreement": "The methods agree on the sign. In r²SCAN, PBEsol and RPBE it lowers the work of separation of the interface. They span 0.71 eV, or 50% of the largest."}, "notes_on_the_results": {"doubts": ["In r²SCAN, on the faces, the cell without the guest is magnetic, which may be an artefact."]}}, "structure": {"about": "The lowest form at the interface, relaxed in r²SCAN, in Å, from the guest outwards. The interface is normal to z.", "cell": [[-2.983, 8.436, 0.0], [-17.896, -4.218, 0.0], [0.043, -0.632, 20.997]], "atoms": "Ti 0.00 0.00 0.00; N -1.55 -0.40 1.14; N 1.38 -1.00 1.06; N 0.41 1.78 1.07; Al 1.51 2.06 -0.55; Al -1.71 2.03 -0.54; Al 1.48 -2.36 -0.41; Al -1.58 -2.34 -0.41; Ti -0.26 -1.52 2.40; Al 1.48 -0.15 -2.51; Ti -1.24 1.37 2.31; Ti 1.82 0.74 2.26; Al -1.58 -0.15 -2.54; Ru 2.99 -0.15 -0.20; Ru -3.07 -0.24 -0.33; Ru -0.08 1.90 -2.45; Ru -0.07 -2.19 -2.36; N -0.60 -3.11 1.22; N 0.10 0.20 3.54; N -2.55 2.49 1.19; N 3.45 1.34 1.23; Ti -3.18 -0.86 2.31; Ru -0.07 4.03 -0.49; Ti 2.74 -2.05 2.35; Ti 0.75 3.55 2.27; Ru 2.96 1.94 -2.51; Ru -0.07 -4.39 -0.37; Ru -3.09 1.93 -2.50; Ru 2.90 -2.26 -2.48; N -1.89 -2.02 3.55; Ru -3.04 -2.25 -2.50; N 1.10 -2.60 3.56; N 2.43 -3.66 1.29; N -3.57 -2.65 1.16; Ru -0.06 -0.16 -4.60; N -2.88 0.78 3.55; N -4.52 0.36 1.10; N 3.11 -0.38 3.55; N -0.90 3.02 3.54; N 2.08 2.39 3.58; Al 4.40 1.98 -0.45; N 4.46 -1.50 1.16; Ti 0.76 -4.25 2.24; Ti -2.26 -3.71 2.25; N 2.42 4.09 1.39; Al -4.60 1.94 -0.37; Al 4.41 -2.33 -0.56; Al 1.42 4.05 -2.60; Ru 2.90 4.09 -0.49; Ti -1.58 -0.32 4.78; Al -1.60 4.06 -2.54; Ti 1.43 -0.92 4.79; Al 4.41 -0.17 -2.54; Ti 0.44 1.85 4.73; Al -4.53 -2.31 -0.53; Al 1.42 1.94 -4.62; Ti -4.22 1.94 2.38; Al -4.57 -0.17 -2.57; Al -1.57 1.95 -4.61; Al -1.56 -4.36 -2.50; Ti 4.78 0.15 2.24; Al 1.41 -2.27 -4.60; Ru -3.05 -4.36 -0.37; Al -1.54 -2.26 -4.61; Ti 3.79 3.01 2.31; Ru 2.93 -0.16 -4.63; Ru -3.06 -0.16 -4.65; Ti -0.55 -3.15 4.78; Ti -2.54 2.44 4.73; Ru 5.90 -0.13 -0.40; Ti 3.42 1.26 4.77; Ru -6.03 -0.23 -0.28; N -0.90 -4.81 3.57; N -0.23 -1.48 5.97; Ru -0.09 4.06 -4.64; N -4.86 -1.42 3.56; N -1.23 1.33 5.96; N 1.76 0.76 5.96; N 4.08 -3.21 3.59; Ru -0.07 -4.37 -4.62; N -5.50 2.96 1.27; Ti -3.53 -2.54 4.77; Ti -5.23 -3.10 2.29; N 5.09 1.81 3.64; Ti 2.41 -3.74 4.76; Al 4.45 4.06 -2.60; N 5.43 3.44 1.37; Ti -4.54 0.28 4.79; N 6.43 0.81 1.31; Ti -6.17 -0.28 2.37; Ti 4.42 -1.52 4.80; Al 4.44 1.94 -4.63; Ru 5.94 1.95 -2.47; Ti 5.75 -2.68 2.34; N -3.87 -4.23 3.59; Ru -6.01 1.93 -2.46; Al -4.55 1.95 -4.63; Ti 2.42 4.09 4.83; Al 4.41 -2.28 -4.62; Al -4.51 -4.38 -2.58; Ru 5.92 -2.27 -2.52; Ru 2.92 4.04 -4.66; N -3.20 -0.85 5.99; Al -4.54 -2.27 -4.63; Al 1.42 -0.16 -6.74; Al -1.55 -0.17 -6.73; Ru -6.03 -2.27 -2.52; N -6.54 -1.92 1.20; N 2.75 -2.10 6.00; N 0.77 3.55 5.96; Ru -0.08 1.95 -6.73; N -5.87 1.39 3.59; Ru -3.03 -4.38 -4.63; Ru -0.05 -2.28 -6.72; N 6.08 -0.98 3.59; Ru 5.88 4.03 -0.47; N 4.09 4.61 3.64; Ti 0.10 0.21 7.24; N -2.21 -3.67 5.99; N 0.77 -4.28 5.96; Ru -5.98 -4.43 -0.47; N -5.54 -4.83 1.38; Ru 5.90 -0.16 -4.65; Ru 2.91 1.94 -6.72; N -4.20 1.93 6.01; Ti 6.77 2.38 2.44; Ru -6.03 -0.17 -4.65; Ru -3.05 1.95 -6.73; N -7.53 0.85 1.08; N 4.75 0.13 6.01; Ru 2.92 -2.27 -6.74; Al 7.45 1.92 -0.32; N 3.77 2.98 6.03; Ru -3.06 -2.27 -6.71; Al 7.43 -2.24 -0.51; Al -7.53 1.93 -0.54; Al 7.37 -0.17 -2.58; Ti -0.91 2.99 7.17; Al -7.46 -2.31 -0.49; Ti -1.83 -2.01 7.35; N 7.43 -2.22 1.38; Ti -2.88 0.81 7.29; Ti 3.08 -0.40 7.25; Ti 1.12 -2.62 7.39; Ti -5.54 3.06 4.80; Al -7.52 -0.17 -2.57; Ti 2.08 2.37 7.30; Ti -7.20 2.53 2.35; Al 1.40 4.05 -6.76; Ti 7.72 -0.46 2.21; Al -1.57 4.06 -6.76; Ti 6.43 0.67 4.83; Al 4.41 -0.17 -6.77; Ti 5.76 5.16 2.37; Ti 5.42 3.51 4.89; Al -4.57 -0.17 -6.76; Al -1.54 -4.38 -6.76; Ti -6.51 -1.93 4.82; N 1.40 -0.86 8.22; N -1.52 -0.28 8.29; N 0.43 1.92 8.24; N -5.19 -3.07 6.02; N -6.84 -3.62 3.62; Ru 5.93 4.05 -4.66; N -6.17 -0.25 6.02; N -7.83 -0.79 3.60; Ti -0.86 -4.83 7.19; Ti -5.52 -4.75 4.83; N 5.74 -2.71 6.07; Ru -6.01 -4.38 -4.68; Ti -4.84 -1.40 7.26; N -0.52 -3.20 8.23; Al 7.45 4.05 -2.56; Ru -0.08 -0.17 -8.88; Ti -8.19 -2.46 2.42; N 7.09 4.03 3.65; N 8.08 1.20 3.65; Ti -7.49 0.86 4.82; N 8.39 2.83 1.27; Al 7.41 1.94 -4.63; Ru -8.95 -0.20 -0.40; Ti 4.06 -3.22 7.35; N 3.43 1.27 8.23; Ru 8.99 -0.16 -0.53; Al -7.49 1.95 -4.63; Al 4.41 4.05 -6.75; Al 7.40 -2.28 -4.65; N -2.53 2.53 8.33; Al -7.49 -4.39 -2.65; Ti 5.09 1.76 7.32; Al 1.39 1.94 -8.78; Ti 7.40 -2.16 4.84; Al -7.53 -2.28 -4.64; Al -1.59 -2.26 -8.74; Al -1.61 1.95 -8.83; Ru 5.92 1.94 -6.75; Al 1.46 -2.27 -8.82; Ti -7.23 -5.28 2.25; Al -4.53 -4.38 -6.76; Ru 5.90 -2.28 -6.76; Ru -6.03 1.95 -6.75; Ti -3.81 -4.20 7.32; N -3.51 -2.47 8.23; Ru 2.92 -0.17 -8.88; Ru -6.04 -2.28 -6.77; Ru -3.08 -0.15 -8.84; N 7.37 5.64 1.31; N 6.76 2.33 6.06; Ru 8.88 1.92 -2.49; Ti -5.86 1.42 7.25; Ti -9.16 0.33 2.32; N 9.37 0.13 1.38; N 2.42 -3.89 8.31; Ti 6.09 -1.01 7.25; Ru 8.90 -2.27 -2.52; Ru -8.98 1.93 -2.55; N 4.31 -1.54 8.40; N 2.41 4.04 8.40; Ti 4.06 4.61 7.42; N -4.51 0.29 8.52; Al 7.44 6.11 -0.54; N -7.18 2.56 6.05; N -8.84 2.00 3.62; Ru -0.10 4.05 -8.93; N 5.75 5.16 6.09; N 7.74 -0.48 6.05; N 9.07 -1.60 3.64; Al 4.43 1.94 -8.77; Ru 8.88 -0.16 -4.67; Al 7.40 -0.17 -6.78; Al -4.55 1.96 -8.82; Al -7.51 -0.17 -6.77; Ru -9.00 -0.17 -4.66; Ti 8.42 2.91 4.86; Al 4.42 -2.29 -8.84; Ru 2.90 4.04 -8.88; Ru 0.01 1.35 10.09; Al -4.57 -2.28 -8.82; Al 1.45 -0.81 10.11; Ru -3.04 4.08 -8.91; Al -1.57 -0.74 10.14; N -2.50 -5.37 8.41; Ru -3.06 -4.38 -8.88; N -8.16 -2.49 6.05; N 6.41 0.59 8.31; Ti 7.45 5.68 4.83; Ru -0.13 -2.90 10.14; Ru -3.08 1.35 10.01; Ti 9.39 0.06 4.84; Al -1.56 3.46 9.91; Ti -6.79 -3.59 7.36; Ru 3.02 1.30 10.13; N 5.46 3.50 8.47; Ti -7.83 -0.81 7.23; Al 7.40 6.16 -4.65; Ru 5.93 -0.20 -8.91; Al 1.50 3.40 10.07; N -6.54 -1.82 8.34; N -7.17 -5.27 6.07; Ru -6.06 -0.15 -8.94; Al 7.42 4.05 -6.76; Ru 3.01 -2.92 9.99; Ru 5.90 6.16 -6.76; Ru -3.06 -2.86 10.08; Ti 7.07 3.99 7.30; N -9.16 0.36 6.06; Ti 8.08 1.17 7.36; Al -7.53 -4.39 -6.77; N -5.47 -4.65 8.44; Al 4.48 -0.78 10.13; Al -4.50 -0.79 10.14; Ru 8.90 1.94 -6.78; Al -1.58 -4.97 10.09; N -7.52 0.78 8.52; Ru -9.00 1.94 -6.74; Ru 5.93 4.07 -8.87; N 7.41 -2.06 8.52; Ti -8.82 2.02 7.28; Al 4.49 3.37 10.17; Ru -6.05 -4.41 -8.89; Ru -6.00 1.38 9.89; Al 7.43 1.94 -8.85; Al -7.49 1.95 -8.82; Al 7.39 -2.29 -8.85; Ti 9.11 -1.60 7.31; Ru 5.94 1.32 10.09; Al -7.52 -2.28 -8.89; Ru 6.03 -3.00 9.90; Ru -6.00 -2.94 9.98; Al -4.53 -4.98 10.13; N 8.40 2.87 8.43; Al -7.44 -0.79 9.97; Al 7.43 -0.77 10.03; Ru 8.88 -0.20 -8.94; N 7.48 5.71 8.43; N 9.45 0.03 8.41; Ru -8.98 -0.14 -8.91; Ru 6.01 5.44 9.84; Al 7.50 3.38 10.12; Al 7.38 6.16 -8.83; Ru 8.89 1.33 9.98; Ru -8.99 1.39 9.94; Al -7.54 -4.97 10.06"}, "run_times": ["relaxations with the learned potential PET-MAD, which propose the guest's sites, 3 runs (128 to 303 atoms): 54 to 1,081 s each on 16 vCPUs (AMD EPYC).", "r²SCAN relaxation, 2 runs (128 atoms): 128 to 380 s each on 8 vCPUs (AMD EPYC, Intel Xeon).", "r²SCAN single point, with a search for lower electronic states, in the DFT code, 2 runs (128 to 303 atoms): 37 to 233 s each on one H200.", "r²SCAN single point, with a search for lower electronic states, in the DFT code (128 atoms): 401 s on 16 vCPUs (AMD EPYC).", "PBEsol stresses of the perfect crystal, for its lattice, in the DFT code (2 atoms): 5 s on 16 vCPUs (AMD EPYC).", "PBEsol single point, with a search for lower electronic states, in the DFT code (128 atoms): 112 s on 16 vCPUs (Intel Xeon).", "PBEsol single point, with a search for lower electronic states, in the DFT code, 3 runs (128 to 303 atoms): 22 to 68 s each on one H200.", "RPBE stresses of the perfect crystal, for its lattice, in the DFT code (2 atoms): 5 s on 16 vCPUs (AMD EPYC).", "RPBE single point, with a search for lower electronic states, in the DFT code (128 atoms): 188 s on 16 vCPUs (Intel Xeon).", "RPBE single point, with a search for lower electronic states, in the DFT code, 5 runs (128 to 303 atoms): 24 to 77 s each on one H100.", "r²SCAN relaxation, 9 runs (303 atoms): 366 to 972 s each on 16 vCPUs (AMD EPYC, Intel Xeon, Intel Xeon 6975P-C).", "r²SCAN single point, with a search for lower electronic states, in the DFT code (303 atoms): 1,248 s on 32 vCPUs (AMD EPYC).", "r²SCAN single point, with a search for lower electronic states, in the DFT code, 10 runs (303 atoms): 75 to 227 s each on one H100.", "PBEsol single point, with a search for lower electronic states, in the DFT code, 4 runs (303 atoms): 38 to 83 s each on one H100.", "RPBE single point, with a search for lower electronic states, in the DFT code, 2 runs (303 atoms): 43 to 70 s each on one H200.", "r²SCAN relaxation (303 atoms): 37 s on one H200.", "r²SCAN relaxation, 6 runs (303 atoms): 27 to 32 s each on one H100."]}